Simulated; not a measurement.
{"material": "AlN with Sc on 41.7% of the cation sites, as a (0001) film at +3% biaxial strain", "wanted": "its permittivity, stiffness and piezoelectric constants", "series": ["AlN with n Sc on cation sites, in a cell of 48 formula units, as a film at +3% strain: the number n changes", "AlN with 20 Sc on cation sites, in a cell of 48 formula units, as a film: the strain changes"], "method": "Plane-wave PAW DFT in our DFT code, at 0 K, in a neutral periodic cell of 48 formula units, Al28Sc20N48, with a smooth cutoff centred at 570 eV (510 in HSE06). Structures were searched with the learned potential PET-MAD, and relaxed on the forces of r²SCAN+rVV10. The cations are in one fixed quasi-random arrangement. The film is a bulk cell with no surfaces, whose plane is held at this strain from the same composition's stress-free wurtzite phase (positive is tensile). Its height is free. Values in r²SCAN, PBEsol and LDA are each relaxed again in that functional, on its own lattice. Gaps are between the last filled and the first empty level on four k-points that include Γ, after a search for lower electronic states, and HSE06's are on the r²SCAN+rVV10 structures. Optical permittivities and Born charges are by perturbation theory, on k-points that our DFT code refines. The ions' harmonic response, the stiffness and the Berry phases are by finite differences on the k-point (¼, ¼, ¼).", "definitions": "Permittivities are relative and at fixed strain, stiffnesses are at fixed field, and piezoelectric constants are the proper ones. All are those of one domain, with no part from moving walls, hopping defects or a change of phase. Axis 3 is c, from a cation to the anion that it bonds along c, and the tensors are averaged about it. d33f = e33/C33 and e31f = e31 − e33·C13/C33 are a clamped film's, kt² = e33²/(e33² + ε₀·ε33·C33), and the sound speed is the longitudinal one at open circuit. Stiffnesses are the slopes of the stress in the strained state, and C13 is that of σ3. The effective polar frequency is that at which one vibration with all the Born charges' strength would give the ions' part of the permittivity. The shifts are means along axis 3, for a field or a strain along it, and linearity is tested only there. Coordinations are Hoppe's effective ones.", "known_errors": ["Mean errors of r²SCAN+rVV10 against measurements at room temperature, with marks that were set beforehand: undoped wurtzites' stiffness, 5% on 15 values (mark 10%); undoped wurtzites' piezoelectric constants, 17% on 6 values (mark 20%); undoped wurtzites' static permittivity, 8% on 5 values (mark 15%); AlScN's stiffness, 5% on 14 values (mark 10%) and 8% on 6 changes with doping (mark 50%); AlScN's piezoelectric constants e, 10% on 11 values (mark 20%) and 22% on 2 changes with doping (mark 50%); AlScN's piezoelectric constants d, 13% on 7 values (mark 30%); d33 in wurtzite alloys other than AlScN, 57% on 4 values (mark 30%), which misses; their gain in d33, 37% on 6 changes with doping (mark 50%); AlN alloys' coupling, 36% on 7 values (mark 30%) and 65% on 2 changes with doping (mark 50%), which misses; AlN alloys' sound speed, 6% on 5 values (mark 7%) and 20% on 3 changes with doping (mark 50%); AlN alloys' static permittivity, 19% on 8 values (mark 20%); wurtzites' optical permittivity, 12% on 11 values (mark 10%) and 37% on 5 changes with doping (mark 50%), which misses.", "For AlN and its alloys alone, the sizes were off by these amounts: static permittivity −35 to +15% (9 values); constants e −13 to +24% (14 values); constants d −22 to +28% (9 values); coupling −4 to +94% (7 values); stiffness −16 to +14% (19 values); optical permittivity −6 to −3% (3 values).", "Most alloys' measured values are films' or resonators', and laboratories differ by up to about half, so that error may not all be the method's. Strained films, GaN's piezoelectric constants and hosts other than AlN, GaN and ZnO weren't checked against measurements.", "Against denser k-meshes, in three alloys, the semilocal permittivities, stiffnesses and e33 moved by 0.2% at most, and the shears' e by under 2%.", "In 8 polar cells VASP, along our DFT code's patterns of shifts, differed on average by 12.6% in the ions' part of ε33, 1.2% in e33 and 0.3% in C33.", "In 12 nitride alloys, the standard deviation between two or three quasi-random arrangements was 0 to 8% in e33, 1 to 12% in d33f and 0 to 5% in ε33."], "doubts": ["Some of these results are doubtful; see the notes after them."], "phases": {"wurtzite": {"static_permittivity_33": {"r²SCAN+rVV10": 20.09, "r²SCAN": 19.53, "PBEsol": 27.32}, "static_permittivity_11": {"r²SCAN+rVV10": 10.26, "r²SCAN": 10.32, "PBEsol": 10.77}, "optical_permittivity_33": {"r²SCAN+rVV10": 5.66, "r²SCAN": 5.6, "PBEsol": 6.42}, "optical_permittivity_11": {"r²SCAN+rVV10": 5.25, "r²SCAN": 5.22, "PBEsol": 5.75}, "e33_C_per_m2": {"r²SCAN+rVV10": 4.45, "r²SCAN": 4.22, "PBEsol": 6.19}, "e31_C_per_m2": {"r²SCAN+rVV10": -0.87, "r²SCAN": -0.81, "PBEsol": -1.24}, "e15_C_per_m2": {"r²SCAN+rVV10": -0.05, "r²SCAN": -0.04, "PBEsol": -0.05}, "d33f_pm_per_V": {"r²SCAN+rVV10": 42.07, "r²SCAN": 37.5, "PBEsol": 154.36}, "e31f_C_per_m2": {"r²SCAN+rVV10": -6.69, "r²SCAN": -5.83, "PBEsol": -24.69}, "thickness_coupling_kt2_percent": {"r²SCAN+rVV10": 51.3, "r²SCAN": 47.8, "PBEsol": 79.8}, "C33_GPa": {"r²SCAN+rVV10": 106, "r²SCAN": 113, "PBEsol": 40}, "C11_GPa": {"r²SCAN+rVV10": 283, "r²SCAN": 280, "PBEsol": 279}, "C12_GPa": {"r²SCAN+rVV10": 151, "r²SCAN": 143, "PBEsol": 167}, "C13_GPa": {"r²SCAN+rVV10": 138, "r²SCAN": 134, "PBEsol": 152}, "C44_GPa": {"r²SCAN+rVV10": 133, "r²SCAN": 129, "PBEsol": 136}, "sound_speed_along_c_km_per_s": {"r²SCAN+rVV10": 7.96, "r²SCAN": 7.98, "PBEsol": 7.52}, "gap_eV": {"r²SCAN+rVV10": 2.42, "r²SCAN": 2.57, "PBEsol": 1.65, "HSE06": 3.25}, "lattice_constants_A": {"r²SCAN+rVV10": [3.407, 4.681], "r²SCAN": [3.406, 4.728], "PBEsol": [3.418, 4.535]}, "no_value": {"LDA": "It had 1 of its 24 columns turn over. It ended with a mean buckling of -0.04 Å, 23 columns flat, and its atoms 0.10 Å rms sideways from their sites."}, "what_explains_them_in_r²SCAN+rVV10": {"c_over_a": 1.374, "mean_u": 0.4315, "least_and_most_buckling_of_a_column_A": [0.09, 0.45], "volume_per_cation_site_A3": 23.53, "density_g_per_cm3": 3.421, "by_element": {"Al": {"coordination": 3.9, "bond_A": 1.929, "bader_charge_e": 2.49, "born_charge_11_33_e": [2.67, 2.97], "shift_against_N_pm_per_MV_per_cm": 0.49, "shift_against_N_pm_per_percent_of_strain": 2.16}, "Sc": {"coordination": 4.3, "bond_A": 2.115, "bader_charge_e": 1.89, "born_charge_11_33_e": [3.02, 3.42], "shift_against_N_pm_per_MV_per_cm": 0.7, "shift_against_N_pm_per_percent_of_strain": 2.15}, "N": {"coordination": 3.9, "bond_A": 1.987, "bader_charge_e": -2.24, "born_charge_11_33_e": [-2.82, -3.15]}}, "mean_stress_in_the_plane_GPa": 4.8, "effective_polar_frequency_11_33_per_cm": [582, 383], "ions'_part_of_the_permittivity_33": {"linear": 14.44, "between fields of ±1 MV/cm": 14.43}, "with_the_ions_clamped": {"e33_C_per_m2": -0.18, "C33_GPa": 314}, "ions'_part_of_e33_C_per_m2": {"linear": 4.63, "between strains of ±0.5%": 4.64}}}}, "changes": {"from": "AlN with Sc on 41.7% of the cation sites, as a (0001) film at 0% biaxial strain", "the wurtzite phase's static permittivity along c": {"r²SCAN+rVV10": 6.02, "r²SCAN": 5.66, "PBEsol": 11.89, "methods_agree_on_the_sign": "yes"}, "the wurtzite phase's e33, in C/m²": {"r²SCAN+rVV10": 1.57, "r²SCAN": 1.52, "PBEsol": 3.02, "methods_agree_on_the_sign": "yes"}, "the wurtzite phase's d33 with its plane clamped, in pm/V": {"r²SCAN+rVV10": 24.93, "r²SCAN": 22.14, "PBEsol": 131.96, "methods_agree_on_the_sign": "yes"}, "the wurtzite phase's thickness coupling kt², in %": {"r²SCAN+rVV10": 22.9, "r²SCAN": 22.6, "PBEsol": 45.6, "methods_agree_on_the_sign": "yes"}, "the wurtzite phase's C33, in GPa": {"r²SCAN+rVV10": -62, "r²SCAN": -63, "PBEsol": -102, "methods_agree_on_the_sign": "yes"}}, "r²SCAN+rVV10_structure_of_the_wurtzite_phase": {"cell_A": [[10.221, 0.0, 0.0], [0.0, 11.802, 0.0], [0.0, 0.0, 9.362]], "fractional_positions": {"Al": "0.9977 0.0035 0.0037; 0.1655 0.2416 0.0033; 0.9947 0.0068 0.5088; 0.1508 0.2531 0.5081; 0.9951 0.1680 0.7595; 0.1564 0.4101 0.7586; 0.9939 0.6702 0.2635; 0.1567 0.9213 0.2576; 0.9912 0.4947 0.5139; 0.9958 0.6680 0.7440; 0.1596 0.9233 0.7533; 0.3345 0.1717 0.2653; 0.5022 0.4100 0.2672; 0.5123 0.2466 0.5080; 0.5028 0.7508 0.0074; 0.5112 0.9218 0.2585; 0.5054 0.9117 0.7517; 0.8341 0.2507 0.9993; 0.6757 0.0025 0.5130; 0.8346 0.2492 0.5134; 0.6758 0.1648 0.7562; 0.8308 0.4148 0.7550; 0.6615 0.4953 0.0032; 0.8376 0.9121 0.2637; 0.6807 0.5007 0.5084; 0.8311 0.7468 0.5112; 0.6714 0.6669 0.7609; 0.8414 0.9196 0.7452", "Sc": "0.0005 0.1608 0.2432; 0.1596 0.4122 0.2376; 0.9931 0.5001 0.9844; 0.1594 0.7589 0.9936; 0.1537 0.7567 0.4925; 0.3339 0.9998 0.9956; 0.4994 0.2518 0.9902; 0.3350 0.0007 0.4874; 0.3280 0.1672 0.7322; 0.5097 0.4180 0.7305; 0.3364 0.4961 0.9879; 0.3324 0.6700 0.2416; 0.3249 0.4919 0.4903; 0.5149 0.7519 0.4902; 0.3334 0.6730 0.7385; 0.6754 0.9949 0.9865; 0.6683 0.1625 0.2451; 0.8304 0.4176 0.2466; 0.8375 0.7554 0.9880; 0.6735 0.6640 0.2357", "N": "0.9948 0.9879 0.2070; 0.1781 0.2377 0.2076; 0.9928 0.1672 0.4674; 0.1432 0.4102 0.4639; 0.0002 0.0074 0.7093; 0.1453 0.2545 0.7102; 0.9983 0.1669 0.9665; 0.1619 0.4003 0.9689; 0.9953 0.5177 0.2072; 0.1524 0.7587 0.2313; 0.9840 0.6566 0.4734; 0.1495 0.9311 0.4590; 0.9964 0.4977 0.7223; 0.1522 0.7611 0.7215; 0.0003 0.6676 0.9447; 0.1541 0.9310 0.9576; 0.3376 0.0029 0.2326; 0.4902 0.2521 0.2224; 0.3314 0.1837 0.4765; 0.5189 0.4105 0.4777; 0.3347 0.9853 0.7183; 0.5167 0.2404 0.7156; 0.3228 0.1704 0.9530; 0.5098 0.4212 0.9510; 0.3430 0.4910 0.2341; 0.5035 0.7640 0.2204; 0.3319 0.6692 0.4788; 0.5205 0.9276 0.4626; 0.3164 0.4927 0.7251; 0.5188 0.7518 0.7139; 0.3412 0.6740 0.9795; 0.5036 0.9036 0.9551; 0.6765 0.9865 0.2125; 0.8351 0.2503 0.2015; 0.6750 0.1645 0.4727; 0.8339 0.4109 0.4742; 0.6723 0.0000 0.7196; 0.8341 0.2499 0.7184; 0.6785 0.1694 0.9639; 0.8176 0.4103 0.9613; 0.6506 0.4893 0.2070; 0.8469 0.7574 0.2141; 0.6845 0.6573 0.4594; 0.8359 0.9154 0.4722; 0.6855 0.5106 0.7108; 0.8314 0.7523 0.7179; 0.6582 0.6593 0.9712; 0.8517 0.9241 0.9451"}}, "notes_on_the_results": {"doubts": ["The wurtzite phase's softest strain has a modulus of 106 GPa in r²SCAN+rVV10, 113 GPa in r²SCAN and 40 GPa in PBEsol, so the constants d that involve it are uncertain.", "The methods disagree widely on the wurtzite phase's d33 with its plane clamped, in pm/V: from 37.5 to 154.36."]}, "run_times": ["one phase's search with PET-MAD, and its r²SCAN+rVV10 relaxations in our DFT code (96 atoms): 173 s on 4 vCPUs (AMD EPYC).", "one phase's search with PET-MAD, and its r²SCAN+rVV10 relaxations in our DFT code (96 atoms): 137 s on 8 vCPUs (AMD EPYC).", "one phase's r²SCAN+rVV10 relaxations in our DFT code as a clamped film, with starts and steps from PET-MAD (96 atoms): 174 s on 4 vCPUs (AMD EPYC).", "r²SCAN+rVV10 relaxations and responses to fields and strains, for 1 phase, in our DFT code (96 atoms): 1,883 s on 8 vCPUs (AMD EPYC).", "the phases relaxed again in r²SCAN, in our DFT code, with steps from PET-MAD (96 atoms): 93 s on 4 vCPUs (AMD EPYC).", "r²SCAN relaxations and responses to fields and strains, for 1 phase, in our DFT code (96 atoms): 1,335 s on 8 vCPUs (AMD EPYC).", "the phases relaxed again in PBEsol, in our DFT code, with steps from PET-MAD (96 atoms): 94 s on 4 vCPUs (AMD EPYC).", "PBEsol relaxations and responses to fields and strains, for 1 phase, in our DFT code (96 atoms): 1,410 s on 8 vCPUs (AMD EPYC).", "the phases relaxed again in LDA, in our DFT code, with steps from PET-MAD (96 atoms): 294 s on 4 vCPUs (AMD EPYC).", "HSE06 single points in our DFT code, with a search for lower electronic states (96 atoms): 14 s on one H200."]}